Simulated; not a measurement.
{"formula": "TiRhPdIn", "space_group": "I-4m2", "property": "electric field gradients and quadrupole couplings", "method": {"name": "r²SCAN", "program": "our DFT code", "known_error": "In our tests on 74 crystals, 83 quadrupole couplings of various elements lay typically 10% from the measured ones, and within 25% four times in five, though small ones can be far off."}, "notes": ["The gradients are for atoms at rest. Vzz is the tensor's principal value of largest size. A coupling is the size of eQVzz/h, for the isotope's tabulated quadrupole moment Q (Stone, IAEA, INDC(NDS)-0833, 2021).", "Spin–orbit coupling is left out, which can move the gradients at and beside In. In our tests it moved some heavy elements' by next to nothing, and Bi's in Bi₂Se₃ by over half.", "The gradient at Pd is what is left of large parts that cancel. In our repeats of gradients over 0.3 × 10²¹ V/m² that passed our other checks, our DFT code's and VASP's sizes differed by over a quarter at 3 of 36 sites of Pd and 12 of 55 of Pt."], "caution": "Some of these results are doubtful; see the notes after them.", "values": {"sites": {"Ti": {"Vzz_1e21_V_per_m2": -0.23, "asymmetry": 0.0, "isotope": "49Ti", "quadrupole_coupling_size_MHz": 1.38, "highest_NQR_line_MHz": 0.295}, "Rh": {"Vzz_1e21_V_per_m2": -3.58, "asymmetry": 0.0}, "Pd": {"Vzz_1e21_V_per_m2": -1.58, "asymmetry": 0.0, "isotope": "105Pd", "quadrupole_coupling_size_MHz": 25.2, "highest_NQR_line_MHz": 7.56}, "In": {"Vzz_1e21_V_per_m2": 0.3, "asymmetry": 0.0, "Vzz_axis": "along c", "isotope": "115In", "quadrupole_coupling_size_MHz": 5.54, "highest_NQR_line_MHz": 0.923}}}, "structure": {"cell": {"a": 4.136, "c": 7.397}, "sites": [["Ti", "2a", 0, 0, 0], ["Rh", "2c", 0, 0.5, 0.25], ["Pd", "2d", 0, 0.5, 0.75], ["In", "2b", 0, 0, 0.5]], "relaxed_in": "r²SCAN", "starting_structure": "a calculated one from the Alexandria database"}, "ground_state": {"method": "r²SCAN", "program": "our DFT code", "energy_above_hull_meV_per_atom": 23, "magnetic_order": "none"}, "notes_on_the_results": {"notes": ["By Löwdin's projections, In's p orbital along the axis of Vzz holds 0.87 electrons, and the two across it 0.84 each on average. These counts move charge from anions to cations, so they compare only between sites with like neighbours, and to about 0.03 electron. In our tests an imbalance of under 0.2 electron followed the gradient poorly.", "At Ti, Rh and Pd, a coarser mesh of k-points may change the gradient by up to a quarter, or by 0.04 × 10²¹ V/m² where it is small."]}, "run_times": {"this_property": ["Our DFT code, r²SCAN single point with electric field gradients (4 atoms, 16,000 k-points): 27 s on 16 vCPUs (AMD EPYC).", "Our DFT code, r²SCAN single point with electric field gradients (4 atoms, 6,400 k-points): 38 s on 4 vCPUs (AMD EPYC).", "Our DFT code, r²SCAN single point (4 atoms, 3,456 k-points): 30 s on 4 vCPUs (AMD EPYC).", "Together these used 12 vCPU-minutes."]}}